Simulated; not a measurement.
{"formula": "CaCuSF", "space_group": "P4/nmm", "property": "point defect", "of": {"defect": "La on Ca's site"}, "method": {"name": "r²SCAN supercell at one k-point, searched from several starting structures in PBEsol, corrected for its size, and set against HSE06's band edges", "program": "VASP 6.6.1, with our DFT code for the band edges and the permittivity, and pydefect 0.10.1 for the correction"}, "notes": ["Charges from +1 to −1 were calculated, in a supercell of 64 atoms whose images lie 10.7 Å apart. There, at one mean-value k-point, away from Γ, VASP relaxed nine defect structures with PBEsol, and then, with r²SCAN, the best at each charge that the defect held. A relaxation stops, often at its first step in the second functional, once it is predicted to gain under 4 meV more in the first or 8 meV in the second, and that gain is counted. One that runs out of steps may have up to 50 meV left. The size correction (after Kumagai and Oba) uses a static permittivity of 12.2 to 14.8 by axis.", "Where La has a partly filled d or f shell, its levels are less sure, since r²SCAN misplaces such a shell.", "The remaining notes are on the crystal's structure and ground state.", "r²SCAN puts Cu's and Ag's filled d levels too high, so such a compound's gap is typically 0.6 to 1.1 eV too narrow, and can close."], "caution": "Some of these results are doubtful; see the notes after them.", "structure": {"origin_choice": 2, "cell": {"a": 3.784, "c": 8.382}, "sites": [["Ca", "2c", 0.25, 0.25, 0.3402], ["Cu", "2a", 0.75, 0.25, 0], ["S", "2c", 0.25, 0.25, 0.8247], ["F", "2b", 0.75, 0.25, 0.5]], "relaxed_in": "r²SCAN", "starting_structure": "a calculated one, made by putting other elements into a structure from the Materials Project or the Crystallography Open Database and relaxing it with the learned potential PET-OMat"}, "values": {"host_band_gap_eV": 2.9, "stable_charges": [1, 0], "further_charges_may_be_stable": true, "transition_levels": [{"charges": "+1/0", "above_valence_band_eV": null, "below_conduction_band_eV": null}], "formation_energy_with_fermi_level_at_valence_band_top_eV": {"+1": -0.41, "0": null, "-1": 5.4}, "formation_energy_with_fermi_level_in_mid_gap_eV": 1.03, "growth_for_these_energies": {"favours_the_defect": "most", "chemical_potentials_from_elements_at_0_K_eV": {"La": -5.49, "Ca": -4.25}, "in_equilibrium_with": ["elemental Cu", "solid CaS from the Materials Project", "solid Cu₃S₂ (structure by analogy)", "solid LaCuS₂ from our own calculations"]}, "unpaired_electrons": {"+1": 0, "0": 1}}, "ground_state": {"method": "r²SCAN", "program": "our DFT code", "energy_above_hull_meV_per_atom": 3, "magnetic_order": "none"}, "notes_on_the_results": {"notes": ["Aligned by the mean electrostatic potential, HSE06's valence-band top lies 0.68 eV below r²SCAN's, and its conduction-band bottom 0.11 eV above r²SCAN's, whose gap is 2.11 eV with the supercell's settings. Unless it is said below, a deep level stays put while those edges move, so its depth changes by that edge's shift.", "It isn't known whether the defect can turn negative.", "At a charge of +1, it has 4 F at 2.42 Å and 4 S at 2.95 to 3.00 Å, where Ca had 4 F at 2.32 Å and 4 S at 3.01 Å. At a charge of 0 the defect has the localised electron. 34% of its orbital is on one La, with 13% on one S and 30% in all on four Cu, up to 4.4 Å away. The La's 4 bonds to F, of 2.42 Å, lengthen by between 0.04 and 0.07 Å, and its 4 bonds to S, of 2.95 to 3.00 Å, change by between −0.03 and +0.03 Å. Farther out, one S at 4.16 Å moves most, by 0.24 Å outwards.", "At a charge of −1 it or the atoms near it can rearrange, but the best such structure that was found misses being stable by 0.36 eV where it comes nearest: it has 4 F at 2.50 Å and 4 S at 2.98 Å, where Ca had 4 F at 2.32 Å and 4 S at 3.01 Å.", "These energies put the crystal 3 meV per atom above its competing phases of other formulas, which is within the functional's error, so it is taken as level with them, which narrows the chemical potentials' range or fixes them.", "The following capture's numbers are only for information, and aren't settled, since the energy of one of its two charges isn't. At a charge of 0 the defect can capture a hole from the valence-band top, which frees 2.56 eV. The atoms then move, by 2.6 amu^½ Å in mass-weighted distance, and give 0.53 eV to phonons, so the emission peaks at 2.03 eV. Of that relaxation, 0.20 eV is the correction for the cell's size, mostly for the ions' polarisation beyond it. The motion and its forces are only those within the cell. By the forces that set off that motion, the phonons' mean energy is 30 meV, and so the Huang–Rhys factor is 18. That makes the band 0.30 eV wide at half its height in the cold, and 0.41 eV at 300 K. The two states' parabolas cross 1.9 eV up, which is the classical barrier to capture without light. Any error in HSE06's gap passes into these energies.", "At a charge of 0 the electron settles on La, whose empty 4f levels r²SCAN puts too low, so that charge's energy and levels aren't settled.", "These numbers aren't settled, and are only for information. With the Fermi level at the valence-band top, the formation energy came out at 2.15 eV at a charge of 0. A localised carrier's energy is from an orbital of the distorted cell without it, and moves with its band edge from r²SCAN to HSE06. Counted from the valence-band top, the runs put the level (+1/0) at 2.56 eV.", "F₂ is taken as no richer than at 1000 K and 1 bar, and all else is at 0 K. With the Fermi level less than 0.41 eV above the valence-band top its energy is below zero, so it would form until it had pushed the Fermi level back.", "Only the nearest neighbours are listed, so longer bonds may be left out. HSE06 often makes so wide a gap too narrow, by a few tenths of an eV or, in the widest, by over 2 eV, so levels may lie further from one edge or both than is given, and one just inside the true gap may be missed. The edges' error also passes into the formation energies of charged states, and of those with a shallow or localised carrier."], "on_the_method": {"known_error": "Twenty donors' levels were 0.15 eV from measured ones on average, but the seven deeper than 0.1 eV were 0.4 off and the worst 1.4; formation energies were 0.5 eV off for Schottky and Frenkel pairs, nearly all in halides, and a like calculation of neutral oxygen vacancies was 0.8 eV off."}}, "run_times": {"this_property": ["Our DFT code, r²SCAN single point (8 atoms, 72 k-points): 7 s on 4 vCPUs (AMD EPYC).", "Our DFT code, HSE06 single point (8 atoms, 72 k-points): 14 s on 16 vCPUs (AMD EPYC).", "Our DFT code, r²SCAN single point with band energies (8 atoms, 144 k-points, bands at 4 k-points): 9 s on 4 vCPUs (AMD EPYC).", "Our DFT code, r²SCAN DFPT Γ-point phonons, permittivity and Born charges with their ground state (8 atoms, 128 k-points, further k-points of its own for the field's response): 27 s on 16 vCPUs (AMD EPYC).", "pydefect, finite-size charge corrections, 13 runs: 1 to 3 s each on 4 vCPUs (AMD EPYC), summing to 26 s.", "Its runs, timed or not, include those on the perfect crystal, and any on an element, but not those behind its hull of competing phases."]}}